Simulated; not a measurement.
{"formula": "RbSrBr3", "space_group": "R-3", "property": "refractive index and optical absorption", "method": {"name": "r²SCAN+rVV10 by independent particles, moved to HSE06's gap, without excitons, local fields, phonons or spin–orbit coupling", "program": "dft", "known_error": "In our tests on 54 crystals with direct gaps over 1.2 eV, it missed the refractive index measured below the gap by 3% on average, while Abbe numbers were about a quarter too high, and absorption near the edge was often only half the measured."}, "notes": ["The onsets rest on HSE06's gap, which is too narrow in such halides, and leave out excitons, which lower a real edge and so take back part of that error. In our tests on five, that gap lay from 1.5 eV under the measured edge of absorption to 0.3 above it.", "The remaining notes are on the crystal's structure and ground state.", "The gap of a halide in r²SCAN+rVV10 is typically 25 to 35% too narrow, by our tests."], "caution": "Some of these results are doubtful; see the notes after them.", "structure": {"cell": {"a": 8.011, "c": 21.898}, "sites": [["Rb", "6c", 0, 0, 0.138], ["Sr", "6c", 0, 0, 0.3419], ["Br", "18f", 0.0169, 0.3952, 0.9201]], "relaxed_in": "r²SCAN+rVV10", "starting_structure": "a calculated one from the Alexandria database"}, "values": {"refractive_index_at_long_wavelengths": 1.63, "electronic_permittivity": 2.67, "refractive_index_at_589_nm": 1.66, "birefringence_at_long_wavelengths": 0.003, "birefringence_at_589_nm": 0.004, "abbe_number": 37, "onset_of_direct_absorption_at_1_per_μm_eV": 5.81, "onset_above_band_gap_eV": 0.06, "onset_of_direct_absorption_at_10_per_μm_eV": 6.56, "direct_absorption_at_589_nm_per_μm": 0, "efficiency_of_an_ideal_solar_cell_0.5_μm_thick_by_direct_absorption_percent": 0.0}, "ground_state": {"method": "r²SCAN+rVV10", "program": "dft", "energy_above_hull_meV_per_atom": 54, "magnetic_order": "none"}, "notes_on_the_results": {"notes": ["Every transition is moved up by 0.66 eV, which makes the least direct gap 5.76 eV, as in HSE06. That is also its band gap.", "The transition across r²SCAN+rVV10's least direct gap, at Γ, is allowed: its Kane energy 2|p|²/m is 2.23 eV, as a mean over polarisations (0.00 across c and 6.7 along c). Another strong transition lies only 0.07 eV higher, and isn't counted.", "The polarisations' onsets lie close together: their spread, from where one reaches 1 per μm to where all do, is 0.06 eV.", "Up to 13 eV, the mean ε₂, smoothed by 0.1 eV, has peaks of 4.3 at 7.7 eV, 4.0 at 8.5 eV and 3.7 at 9.5 eV.", "Spin–orbit coupling, which is left out, narrows the least direct gap by 0.15 eV, and may move the onsets by as much.", "The remaining notes are on the crystal's structure and ground state.", "Another structure of this formula, one built by analogy with a form of RbSrI₃, in space group Cmcm, lies 36 meV per atom below the crystal."]}, "run_times": {"this_property": ["HSE06 single point with band energies (10 atoms, 16 k-points, bands at 2 k-points): 12 s on 16 vCPUs (AMD EPYC).", "r²SCAN+rVV10 single point with independent-particle optics (10 atoms, 50 k-points, 118 bands, k·p interpolation between the k-points): 52 s on 4 vCPUs (Intel Xeon).", "r²SCAN+rVV10 single point with independent-particle optics (10 atoms, 50 k-points, 1 k-point for the optics, 46 empty bands): 29 s on 4 vCPUs (Intel Xeon).", "Together these used 8.6 vCPU-minutes."]}}